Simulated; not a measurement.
{"formula": "La3Mg7Zn4", "space_group": "C2/m", "property": "magnetic moments under pressure", "method": {"name": "r²SCAN, from cells of slightly less and more volume with the shape and atoms relaxed, at 0 K", "program": "dft", "known_error": "In our tests of r²SCAN on three strongly magnetic metals, the net moment's fall with pressure was within 12% of the measured one in two of them, but three times too small in YFe₂, and in 29 crystals whose d ln m/d ln V was 1 or more, another meta-GGA found no magnetic order in half, and typically differed by a factor of two in the rest."}, "caution": "The crystal's structure or ground state is in some doubt; see the notes after the results.", "values": {"log_moment_slope_with_log_volume": null, "hydrostatic_bulk_modulus_GPa": 46.2}, "structure": {"cell": {"a": 17.232, "b": 4.771, "c": 9.641, "beta": 123.09}, "sites": [["La", "2a", 0, 0, 0], ["La", "4i", 0.2997, 0, 0.2866], ["Mg", "2c", 0, 0, 0.5], ["Mg", "4i", 0.1598, 0, 0.4312], ["Mg", "4i", 0.3305, 0, 0.9751], ["Mg", "4i", 0.4945, 0, 0.693], ["Zn", "4i", 0.131, 0, 0.8477], ["Zn", "4i", 0.3431, 0, 0.7142]], "relaxed_in": "r²SCAN", "starting_structure": "a calculated one from the Alexandria database"}, "ground_state": {"method": "r²SCAN", "program": "dft", "energy_above_hull_meV_per_atom": 35, "magnetic_order": "ferromagnetic", "kind_of_order_is_decided_in_this_method": false}, "notes_on_the_results": {"notes": ["With 2% less and more volume (steps of 0.02 in ln V), and the shape and atoms relaxed, in the same magnetic order, the pressure changes by +0.96 and −0.89 GPa, which is a bulk modulus of 46.2 GPa. Each 1% of volume changes a by 0.35%, b by 0.25% and c by 0.44%, and the angles too.", "The moments are too weak for a slope, at 0.044 μB per atom. From the squeezed cell to the stretched one, the integral of the spin density's size is 0.044, 0.044 and 0.043 μB per atom.", "The remaining notes are on the crystal's structure and ground state.", "The magnetic order is undecided, since no order with opposed spins was tried. DFT often gives a metal weak moments that the real one lacks, so this one's may not be real."]}, "run_times": {"this_property": ["r²SCAN relaxation in a fixed cell, 9 runs (14 atoms, 288 k-points, spin-polarised): from 2.2 min (2 steps) to 4.4 min (4 steps) on 16 vCPUs (Intel Xeon), summing to 30 min."]}}